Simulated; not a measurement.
{"formula": "BaPt(SO4)2", "space_group": "C2/m", "property": "Seebeck coefficient against doping and temperature", "of": {"carriers": "electrons"}, "method": {"name": "Boltzmann equation at a constant relaxation time, on r²SCAN's bands with spin–orbit coupling", "program": "The DFT code and BoltzTraP2 26.3.1", "known_error": "In our only tests with gaps over 1 eV in r²SCAN, on three oxides and TiCoSb, whose gaps reach 2.2 eV, it fell short of all 14 measured coefficients, typically by a third."}, "notes": ["BoltzTraP2 interpolated the bands from 197 k-points that symmetry leaves distinct, and misses further points near the edges by about 1 meV.", "Each mass is that of one parabolic band with as many electrons and the same conductivity or Seebeck coefficient.", "While one sign of carrier conducts, the coefficient depends on how the relaxation time changes with energy, and not on its length. The second set of values has scattering in proportion to the density of states, which in doped crystals missed measurements by more, nearly always falling short, and sometimes had the wrong sign.", "The highest power factor is sought among the dopings of 10¹⁷ to 10²¹ per cm³ that give the coefficient the carriers' own sign, and leave the Fermi level within 0.5 eV of the gap.", "Doping only moves the Fermi level in the static crystal's bands, which is crude at 10²¹ per cm³. Phonon drag and polarons are left out, and whether the crystal can be so doped or so heated isn't calculated.", "The remaining notes are on the crystal's structure and ground state.", "In our tests on compounds of Rh, Ir, Pd, Pt or Au with oxygen or a halogen, the gap in r²SCAN was typically 30 to 50% narrower than HSE06's, which may itself be too wide."], "caution": "Some of these results are doubtful; see the notes after them.", "structure": {"cell": {"a": 10.57, "b": 5.048, "c": 8.212, "beta": 119.53}, "sites": [["Ba", "2a", 0, 0, 0], ["Pt", "2c", 0, 0, 0.5], ["S", "4i", 0.406, 0, 0.23], ["O", "4i", 0.2853, 0, 0.2657], ["O", "4i", 0.3672, 0, 0.032], ["O", "8j", 0.0027, 0.2592, 0.3145]], "relaxed_in": "r²SCAN", "starting_structure": "a calculated one from the Alexandria database"}, "values": {"net_doping_per_cm3": [1e+18, 1e+19, 1e+20, 1e+21], "seebeck_coefficient_microvolt_per_K": {"300 K": [-733, -534, -335, -125], "600 K": [-762, -563, -364, -157], "900 K": [-778, -579, -380, -174]}, "seebeck_coefficient_with_scattering_by_density_of_states_microvolt_per_K": {"300 K": [-773, -574, -375, -162], "600 K": [-799, -601, -402, -192], "900 K": [-811, -613, -414, -206]}, "seebeck_coefficient_by_axis_microvolt_per_K": {"best conducting": {"300 K": [-733, -535, -335, -125], "600 K": [-762, -563, -364, -157], "900 K": [-778, -579, -380, -174]}, "second": {"300 K": [-697, -499, -300, -98], "600 K": [-735, -537, -338, -133], "900 K": [-754, -555, -356, -151]}, "third": {"300 K": [-651, -452, -252, -31], "600 K": [-684, -485, -285, -74], "900 K": [-719, -520, -322, -127]}}, "conductivity_over_relaxation_time_1e18_per_ohm_m_s": {"300 K": [0.011, 0.11, 1.1, 11], "600 K": [0.011, 0.11, 1.1, 11], "900 K": [0.01, 0.1, 1.0, 10]}, "conductivity_over_relaxation_time_by_axis_1e18_per_ohm_m_s": {"best conducting": {"300 K": [0.033, 0.33, 3.3, 33], "600 K": [0.032, 0.32, 3.2, 32], "900 K": [0.031, 0.31, 3.1, 31]}, "second": {"300 K": [0.00015, 0.0015, 0.015, 0.12], "600 K": [0.00011, 0.0011, 0.011, 0.1], "900 K": [9.9e-05, 0.00098, 0.0098, 0.089]}, "third": {"300 K": [1.6e-05, 0.00016, 0.0015, 0.008], "600 K": [8.2e-06, 8.2e-05, 0.00079, 0.0051], "900 K": [5.7e-06, 5.7e-05, 0.00055, 0.0041]}}, "fermi_level_above_the_conduction_band_bottom_eV": {"300 K": [-0.18, -0.12, -0.06, 0.02], "600 K": [-0.38, -0.26, -0.14, 0.01], "900 K": [-0.58, -0.41, -0.22, -0.02]}, "conductivity_mass_in_electron_masses": {"300 K": [2.5, 2.5, 2.5, 2.6], "600 K": [2.6, 2.6, 2.6, 2.7], "900 K": [2.7, 2.7, 2.7, 2.7]}, "seebeck_mass_in_electron_masses": {"300 K": [6.4, 6.4, 6.2, 4.7], "600 K": [4.0, 4.0, 3.9, 3.3], "900 K": [3.0, 3.0, 3.0, 2.5]}, "highest_power_factor_over_relaxation_time_1e10_W_per_m_K2_s": {"300 K": 20, "600 K": 27, "900 K": 31}, "doping_at_that_power_factor_per_cm3": {"300 K": 5e+20, "600 K": 7e+20, "900 K": 9e+20}, "seebeck_coefficient_at_that_power_factor_microvolt_per_K": {"300 K": -187, "600 K": -189, "900 K": -188}, "gap_of_these_bands_eV": 2.22}, "ground_state": {"method": "r²SCAN", "program": "dft", "energy_above_hull_meV_per_atom": 30, "magnetic_order": "none"}, "notes_on_the_results": {"notes": ["The bands have a gap of 2.22 eV, against a gap of 2.28 eV without spin–orbit coupling.", "Within 0.3 eV of their bottom, the conduction bands have minima at the zone-boundary point k = (0.5, 0.5, 0) (one valley). Here k is in the reciprocal axes of the conventional cell. Valleys with a barrier of under 15 meV between them count as one.", "The values without an axis are for grains of all orientations side by side. In so low a symmetry the axes are the conductivity's principal ones, which are found anew at each doping and temperature. It can conduct under 5% as well along the second and along the third as it does at best, so the coefficient there is of little use."]}, "run_times": {"this_property": ["r²SCAN+SOC single point with band energies, 2 runs (12 atoms, 60 k-points): 14 s (bands at 58 k-points) and 28 s (bands at 163 k-points) on 16 vCPUs (AMD EPYC).", "BoltzTraP2, band interpolation and Boltzmann transport (12 atoms, 4 bands, 197 irreducible k-points): 3 s on 4 vCPUs (Intel Xeon).", "BoltzTraP2, band interpolation and search for valleys (12 atoms, 4 bands, 197 irreducible k-points): 3 s on 4 vCPUs (Intel Xeon).", "Together these used 12 vCPU-minutes."]}}